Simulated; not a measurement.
{"formula": "PdTe2O5", "space_group": "C2/c", "property": "relaxed structure and formation energy", "method": {"name": "r²SCAN+rVV10", "program": "our DFT code", "known_error": "On crystals of molecules or chains in our tests, it missed measured formation enthalpies by 0.07 eV per atom and volumes by 3% on average. Its competing phases and elements may have used any of our builds. Put on one zero, their energies agreed within 0.13 meV per atom in nine of ten, but about one magnetic run in fifty ended in another state."}, "notes": ["A learned potential took the relaxation's first steps, and DFT finished it. No distortion of lower symmetry was looked for, except any that an order of spins or orbitals brings, so the crystal may be unstable against one.", "The values with spin–orbit coupling rest on a further run, with no atom moved. All the others leave it out. In our tests on six compounds, our DFT code and VASP differed by 0.01 eV per atom on average in the coupling's effect on the formation energy.", "The hull is built from a list of measured and predicted phases of these elements, in the same method. Most of those were relaxed by a learned potential and then loosely by DFT, which in a few left the potential's cell as it was.", "In our tests the cohesive energies of 22 transition metals missed by 0.4 eV per atom on average, and a compound carries its elements' errors in proportion.", "A label such as O1 counts that element's sites, in the structure's order.", "Our list of phases has no other structure of this formula, so none was compared."], "caution": "Some of these results are doubtful; see the notes after them.", "structure": {"cell": {"a": 12.422, "b": 5.406, "c": 7.456, "beta": 111.59}, "sites": [["Pd", "4a", 0, 0, 0], ["Te", "8f", 0.1546, 0.4616, 0.3411], ["O", "4e", 0, 0.5896, 0.25], ["O", "8f", 0.1307, 0.2402, 0.1363], ["O", "8f", 0.1368, 0.2312, 0.5223]], "relaxed_in": "r²SCAN+rVV10", "before_relaxation": {"source": "a calculated one from the Open Quantum Materials Database", "space_group": "C2/c", "cell": {"a": 12.166, "b": 5.513, "c": 7.19, "beta": 109.42}, "sites": [["Pd", "4a", 0, 0, 0], ["Te", "8f", 0.1583, 0.464, 0.338], ["O", "4e", 0, 0.581, 0.25], ["O", "8f", 0.134, 0.2418, 0.1229], ["O", "8f", 0.1398, 0.2288, 0.5277]]}}, "values": {"formation_energy_eV_per_atom": -0.921, "energy_above_hull_meV_per_atom": 72, "cohesive_energy_eV_per_atom": 3.88, "band_gap_eV": 1.05, "gap_is_direct": true, "least_direct_gap_eV": 1.05, "density_g_per_cm3": 6.3, "volume_Å3_per_atom": 14.55, "magnetic_order": "none", "formation_energy_with_spin_orbit_eV_per_atom": -0.908, "band_gap_with_spin_orbit_eV": 1.03, "least_direct_gap_with_spin_orbit_eV": 1.03, "dimensions_of_bonding": 1, "is_polar": false, "nearest_neighbours_Å": {"Te–O": 1.88, "Pd–O": 2.04}, "neighbours": {"Pd": "6 O (2 at 2.04, 2 at 2.07 and 2 at 2.90 Å) [PdO₄ square, angles 82 to 98°]", "Te": "3 O (1 at 1.88, 1 at 1.91 and 1 at 1.92 Å) [TeO₃ trigonal pyramid]", "O1": "2 Te at 1.92 Å (138° apart) and 2 Pd at 2.90 Å", "O2": "1 Te at 1.88 Å and 1 Pd at 2.04 Å (Te–O–Pd 132°)", "O3": "1 Te at 1.91 Å and 1 Pd at 2.07 Å (Te–O–Pd 130°)"}, "shortest_distances_of_other_pairs_Å": {"Pd–Pd": 3.73}, "lowest_mixture_of_other_formulas": [{"formula": "TeO2", "space_group": "P4_32_12", "share_of_atoms": 0.75, "formation_energy_eV_per_atom": -1.121, "structure_is_from": "the Materials Project"}, {"formula": "PdO", "space_group": "P4_2/mmc", "share_of_atoms": 0.25, "formation_energy_eV_per_atom": -0.611, "structure_is_from": "the Materials Project"}], "energy_above_that_mixture_meV_per_atom": 72}, "notes_on_the_results": {"notes": ["Through its 6 O, Pd shares corners with 2 Pd (Pd–O–Pd 80°) and 8 Te. Through its 3 O, Te shares corners with 4 Pd and 1 Te (Te–O–Te 138°).", "The strongest bonds, judged by their lengths, form chains, and the shortest contact between those is Te–O at 2.63 Å.", "The formation energy is relative to fcc Pd (ferromagnetic in r²SCAN+rVV10, unlike the real metal; the moments lower that metal by about 10 meV per Pd atom), trigonal Te and O₂ molecules.", "The relaxed crystal is itself among the listed phases, one built by analogy with a form of PdSe₂O₅.", "No moments survive from a start with parallel spins.", "The band gap is direct, at the zone-boundary point k = (0.5, 0.5, 0). Here k is in the reciprocal axes of the conventional cell.", "In our tests on compounds of Rh, Ir, Pd, Pt or Au with oxygen or a halogen, so narrow a gap in r²SCAN+rVV10 was typically 45 to 65% narrower than HSE06's, which may itself be too wide."]}, "run_times": {"relaxation_and_ground_state": ["The learned potential PET-MAD, first guess at the structure, which DFT may not use (16 atoms): 11 s on 4 vCPUs (AMD EPYC).", "Our DFT code, r²SCAN+rVV10 single point, 2 runs (16 atoms): 11 s (30 k-points) and 15 s (36 k-points, spin-polarised) on 4 vCPUs (AMD EPYC).", "Our DFT code, r²SCAN+rVV10 relaxation, 2 runs (16 atoms): 12 s (200 k-points, 2 steps) and 14 s (36 k-points, 11 steps) on 16 vCPUs (AMD EPYC).", "Our DFT code, r²SCAN+rVV10 single point with band energies (16 atoms, 36 k-points, bands at 88 k-points): 9 s on 16 vCPUs (AMD EPYC).", "Our DFT code, r²SCAN+rVV10 single point with band energies (16 atoms, 36 k-points, bands at 24 k-points): 14 s on 4 vCPUs (AMD EPYC).", "Our DFT code, r²SCAN+rVV10+SOC single point with band energies (16 atoms, 30 k-points, bands at 10 k-points): 12 s on 16 vCPUs (AMD EPYC).", "Together these used 16 vCPU-minutes."]}}